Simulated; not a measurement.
{"material": "KTaO₃/KTa₀.₅Nb₀.₅O₃ on KTa₀.₅Nb₀.₅O₃(001)", "family": "junctions of perovskite oxides", "design": {"substrate": "KTa0.5Nb0.5O3", "face": "001", "first": "KTaO3", "second": "KTa0.5Nb0.5O3"}, "junction": "KTaO₃/KTa₀.₅Nb₀.₅O₃ on KTa₀.₅Nb₀.₅O₃(001)", "structure": "perovskite", "substrate": "KTa₀.₅Nb₀.₅O₃", "face": "(001)", "method": {"program": "dft", "version": "0.2.0 for most permittivities and relaxations of superlattices", "settings": "PAW at 520 eV. Each layer is relaxed in r²SCAN as a strained bulk crystal. Its band edges are those of a dielectric-dependent hybrid, which is PBE0 with its share of exact exchange set once to the inverse of the layer's electronic permittivity in r²SCAN. r²SCAN adds the shifts from a finer k-mesh and from spin–orbit coupling. The potentials at the atoms of an r²SCAN superlattice line up the two layers, whose middles are held while the interfaces relax, and the barriers are the mean of its two interfaces'."}, "check_against_measurements": {"summary": "The barrier for holes was compared with five measured junctions (Schafranek et al., 2011; Treske et al., 2015; Baniecki et al., 2017; Kim et al., 2019; Hoffmann et al., 2026), which are too few for a verdict. Two of the five are photoemission values that their authors think 0.3 and 0.4 eV too small, and two more junctions were left out since laboratories disagree. Its mean error was 0.58 eV in a value, more than the measured values' mean size of 0.34 eV, and 0.43 eV in a change between two junctions, which beats predicting no change (0.73 eV) only through one of the five. Two barriers calculated as 1.1 eV were measured as 0.16 and 0.30 eV, and one calculated as −0.54 eV as 0.15 eV. HSE06, which hadn't been chosen beforehand, did better on the same five, with 0.37 eV in a value and 0.16 eV in a change. The barrier for electrons did worse than predicting no change, with a mean error of 1.2 eV on six junctions, whose values were derived from valence offsets and gaps, or from tunnelling fits that their authors call underestimates (Kim et al., 2017 and 2019; Cho et al., 2021). Alloys and the gaps are unchecked.", "properties": {"barrier for holes": {"bar": "missed, with too few cases, an error in a change of 0.43 eV, against a bar of 0.35 and 0.73 for predicting no change, and an error in a value of 0.58 eV, against a bar of 0.17", "least_change_taken_as_resolved": "0.75 eV"}}, "failed": {"barrier for electrons": "an error in a change of 0.83 eV, against a bar of 0.13 and 0.27 for predicting no change"}}, "warnings": "An alloy is one small ordered cell, the interfaces are undoped, and the atoms don't vibrate. Whether a layer could be grown, or would relax its strain, separate or take another structure, is untested. Each bulk layer keeps a centre of inversion, so a ferroelectric is calculated unpolarised. The superlattice's free planes can polarise. In five junctions with a titanate, barring their moves in the plane changed the r²SCAN line-up by up to 0.05 eV. Relaxed in the DFT code's r²SCAN, eleven alloys' lattice constants lay from 0.1% below to 0.8% above the interpolated ones, so an alloy's strains can be out by that much. Two B cations in equal amounts are in rock-salt order, whose gap may be far from a random alloy's. The layers share an AO plane at one interface and a BO₂ plane at the other, and the barriers are the mean of the two. Those planes leave no charge even where the cations' valences differ, so any electron gas is left out.", "definitions": "The barrier for electrons is the second layer's conduction edge less the first's, and that for holes is the first's valence edge less the second's. Of the four methods, the last is the result, and the only one that the check against measurements speaks of. The substrate only sets the lattice in the plane. Strain is positive under tension, against a lattice that in an alloy is interpolated linearly between calculated ones.", "barriers_from_the_first_layer_into_the_second_eV": {"r²SCAN": {"electrons": -0.362, "holes": -0.016}, "HSE06": {"electrons": -0.4, "holes": -0.014}, "dielectric-dependent hybrid": {"electrons": -0.437, "holes": -0.108}, "that hybrid with spin–orbit coupling": {"electrons": -0.371, "holes": -0.11}}, "calculated_alignment": "straddling (type I)", "layers": [{"material": "KTaO₃", "is_an_ordered_model_of_an_alloy": false, "strains_along_the_cell_vectors_in_the_plane_percent": [0.07, 0.07], "principal_strains_in_the_plane_percent": [0.07, 0.07], "strain_along_the_growth_percent": -0.02, "mean_bonds_A": {"Ta–O": 1.996}, "mean_B_O_B_angles_degrees": {"in the plane": 180.0, "across the plane": 180.0}, "electronic_permittivity_r2scan": 4.91, "share_of_exact_exchange": 0.204, "orbitals_of_the_edges_r2scan": {"valence": {"O 2p": 1.0}, "conduction": {"Ta 5d": 1.0}}, "gap_eV": {"r²SCAN": 2.621, "HSE06": 3.574, "dielectric-dependent hybrid": 3.917, "that hybrid with spin–orbit coupling": 3.77}, "structure_before_relaxing_A": {"symbols": ["O", "O", "O", "O", "O", "O", "O", "O", "O", "O", "O", "O", "Ta", "Ta", "Ta", "Ta", "K", "K", "K", "K"], "cell": [[5.647, 0.0, 0.0], [0.0, 5.647, 0.0], [0.0, 0.0, 7.976608]], "positions": [[1.270575, 1.552925, -0.199425], [4.094075, 1.270575, 0.199425], [1.552925, 4.376425, -0.199425], [4.376425, 4.094075, 0.199425], [0.282336, 0.0, 1.994152], [2.541164, 2.8235, 1.994152], [1.270575, 1.552925, 4.187729], [4.094075, 1.270575, 3.788879], [1.552925, 4.376425, 4.187729], [4.376425, 4.094075, 3.788879], [-0.282336, 0.0, 5.982456], [3.105836, 2.8235, 5.982456], [0.0, 0.0, 0.0], [2.8235, 2.8235, 0.0], [0.0, 0.0, 3.988304], [2.8235, 2.8235, 3.988304], [2.8235, 0.0, 1.994152], [0.0, 2.8235, 1.994152], [2.8235, 0.0, 5.982456], [0.0, 2.8235, 5.982456]]}, "structure_after_relaxing_A": {"symbols": ["O", "O", "O", "O", "O", "O", "O", "O", "O", "O", "O", "O", "Ta", "Ta", "Ta", "Ta", "K", "K", "K", "K"], "cell": [[5.647, 0.0, 0.0], [0.0, 5.647, 0.0], [0.0, 0.0, 7.978296]], "positions": [[1.411748, 1.411755, 7.978281], [4.235248, 1.411745, 1.5e-05], [1.411752, 4.235255, 7.978281], [4.235252, 4.235245, 1.5e-05], [2.4e-05, 1e-06, 1.994574], [2.823476, 2.823501, 1.994574], [1.411748, 1.411755, 3.989164], [4.235248, 1.411745, 3.989133], [1.411752, 4.235255, 3.989164], [4.235252, 4.235245, 3.989133], [5.646976, -1e-06, 5.983722], [2.823524, 2.823499, 5.983722], [0.0, 0.0, 0.0], [2.8235, 2.8235, 0.0], [0.0, 0.0, 3.989148], [2.8235, 2.8235, 3.989148], [2.823518, -2e-06, 1.994574], [-1.8e-05, 2.823498, 1.994574], [2.823482, 2e-06, 5.983722], [1.8e-05, 2.823502, 5.983722]]}}, {"material": "KTa₀.₅Nb₀.₅O₃", "is_an_ordered_model_of_an_alloy": true, "strains_along_the_cell_vectors_in_the_plane_percent": [0.0, 0.0], "principal_strains_in_the_plane_percent": [0.0, 0.0], "strain_along_the_growth_percent": 0.01, "mean_bonds_A": {"Ta–O": 1.995, "Nb–O": 1.998}, "mean_B_O_B_angles_degrees": {"in the plane": 180.0, "across the plane": 180.0}, "electronic_permittivity_r2scan": 5.31, "share_of_exact_exchange": 0.188, "orbitals_of_the_edges_r2scan": {"valence": {"O 2p": 1.0}, "conduction": {"Ta 5d": 0.425, "Nb 4d": 0.57}}, "gap_eV": {"r²SCAN": 2.243, "HSE06": 3.16, "dielectric-dependent hybrid": 3.372, "that hybrid with spin–orbit coupling": 3.288}, "structure_before_relaxing_A": {"symbols": ["O", "O", "O", "O", "O", "O", "O", "O", "O", "O", "O", "O", "Ta", "Nb", "Nb", "Ta", "K", "K", "K", "K"], "cell": [[5.647, 0.0, 0.0], [0.0, 5.647, 0.0], [0.0, 0.0, 7.986]], "positions": [[1.270575, 1.552925, -0.199652], [4.094075, 1.270575, 0.199652], [1.552925, 4.376425, -0.199652], [4.376425, 4.094075, 0.199652], [0.282348, 0.0, 1.9965], [2.541152, 2.8235, 1.9965], [1.270575, 1.552925, 4.192652], [4.094075, 1.270575, 3.793348], [1.552925, 4.376425, 4.192652], [4.376425, 4.094075, 3.793348], [-0.282348, 0.0, 5.9895], [3.105848, 2.8235, 5.9895], [0.0, 0.0, 0.0], [2.8235, 2.8235, 0.0], [0.0, 0.0, 3.993], [2.8235, 2.8235, 3.993], [2.8235, 0.0, 1.9965], [0.0, 2.8235, 1.9965], [2.8235, 0.0, 5.9895], [0.0, 2.8235, 5.9895]]}, "structure_after_relaxing_A": {"symbols": ["O", "O", "O", "O", "O", "O", "O", "O", "O", "O", "O", "O", "Ta", "Nb", "Nb", "Ta", "K", "K", "K", "K"], "cell": [[5.647, 0.0, 0.0], [0.0, 5.647, 0.0], [-1.2e-05, 0.0, 7.986688]], "positions": [[1.410686, 1.41068, 7.986682], [4.236313, 1.410696, -1e-06], [1.410675, 4.236304, 7.986689], [4.236302, 4.23632, 6e-06], [-4e-06, 1e-05, 1.995124], [2.823498, 2.82351, 1.99822], [1.412807, 1.412804, 3.993343], [4.234192, 1.41282, 3.993338], [1.412796, 4.23418, 3.99335], [4.234181, 4.234196, 3.993345], [5.646992, -1e-05, 5.991564], [2.823489, 2.82349, 5.988467], [-0.0, -0.0, -0.0], [2.8235, 2.8235, 0.0], [-6e-06, -0.0, 3.993344], [2.823494, 2.8235, 3.993344], [2.823507, 3e-06, 1.99668], [-1.3e-05, 2.823503, 1.996664], [2.823481, -3e-06, 5.990008], [1e-06, 2.823497, 5.990024]]}}], "superlattice": {"thicknesses_A": {"KTa₀.₅Nb₀.₅O₃": 22.0, "KTaO₃": 25.9}, "atoms_held": [1, 3, 6, 8, 11, 14, 17, 20, 23, 26, 29, 31, 34, 36, 39, 42, 45, 48, 51, 53, 56, 59, 63, 66, 70, 73, 76, 79, 82, 85, 89, 92, 95, 98, 102, 105, 108, 111, 115, 118], "structure_before_relaxing_A": {"symbols": ["O", "O", "O", "O", "O", "O", "O", "O", "O", "O", "O", "O", "O", "O", "O", "O", "O", "O", "O", "O", "O", "O", "O", "O", "O", "O", "O", "O", "O", "O", "O", "O", "O", "Ta", "Ta", "Ta", "Nb", "Nb", "Nb", "Nb", "Nb", "Ta", "Ta", "Ta", "K", "K", "K", "K", "K", "K", "K", "K", "K", "K", "K", "O", "O", "O", "O", "O", "O", "O", "O", "O", "O", "O", "O", "O", "O", "O", "O", "O", "O", "O", "O", "O", "O", "O", "O", "O", "O", "O", "O", "O", "O", "O", "O", "O", "O", "O", "O", "O", "O", "O", "Ta", "Ta", "Ta", "Ta", "Ta", "Ta", "Ta", "Ta", "Ta", "Ta", "Ta", "Ta", "Ta", "K", "K", "K", "K", "K", "K", "K", "K", "K", "K", "K", "K", "K"], "cell": [[5.647, 0.0, 0.0], [0.0, 5.647, 0.0], [-3.3e-05, 0.0, 47.892854]], "positions": [[1.410665, 1.41068, 47.892848], [1.410686, 1.41068, 7.986682], [1.410674, 1.41068, 15.97337], [4.236301, 1.410696, 7.986687], [4.236289, 1.410696, 15.973375], [1.410687, 4.236304, 1e-06], [1.410675, 4.236304, 7.986689], [1.410663, 4.236304, 15.973377], [4.23629, 4.23632, 7.986694], [4.236278, 4.23632, 15.973382], [5.646996, 1e-05, 1.995124], [5.646984, 1e-05, 9.981812], [5.646972, 1e-05, 17.9685], [2.823498, 2.82351, 1.99822], [2.823486, 2.82351, 9.984908], [2.823474, 2.82351, 17.971596], [1.412807, 1.412804, 3.993343], [1.412795, 1.412804, 11.980031], [1.412783, 1.412804, 19.966719], [4.234192, 1.41282, 3.993338], [4.23418, 1.41282, 11.980026], [4.234168, 1.41282, 19.966714], [1.412796, 4.23418, 3.99335], [1.412784, 4.23418, 11.980038], [1.412772, 4.23418, 19.966726], [4.234181, 4.234196, 3.993345], [4.234169, 4.234196, 11.980033], [4.234157, 4.234196, 19.966721], [5.646992, 5.64699, 5.991564], [5.64698, 5.64699, 13.978252], [2.823489, 2.82349, 5.988467], [2.823477, 2.82349, 13.975155], [2.823465, 2.82349, 21.961843], [0.0, -0.0, 0.0], [5.646988, -0.0, 7.986688], [5.646976, -0.0, 15.973376], [2.823488, 2.8235, 7.986688], [2.823476, 2.8235, 15.973376], [5.646994, -0.0, 3.993344], [5.646982, -0.0, 11.980032], [5.64697, -0.0, 19.96672], [2.823494, 2.8235, 3.993344], [2.823482, 2.8235, 11.980032], [2.82347, 2.8235, 19.96672], [2.823507, 3e-06, 1.99668], [2.823495, 3e-06, 9.983368], [2.823483, 3e-06, 17.970056], [5.646987, 2.823503, 1.996664], [5.646975, 2.823503, 9.983352], [5.646963, 2.823503, 17.97004], [2.823481, 5.646997, 5.990008], [2.823469, 5.646997, 13.976696], [1e-06, 2.823497, 5.990024], [5.646989, 2.823497, 13.976712], [5.646977, 2.823497, 21.9634], [1.411715, 1.411755, 23.957951], [1.411715, 1.411755, 31.936247], [1.411715, 1.411755, 39.914543], [4.235215, 1.411745, 23.957981], [4.235215, 1.411745, 31.936277], [4.235215, 1.411745, 39.914573], [4.235248, 1.411745, 1.5e-05], [1.411719, 4.235255, 23.957951], [1.411719, 4.235255, 31.936247], [1.411719, 4.235255, 39.914543], [4.235219, 4.235245, 23.957981], [4.235219, 4.235245, 31.936277], [4.235219, 4.235245, 39.914573], [4.235252, 4.235245, 1.5e-05], [-9e-06, 1e-06, 25.95254], [-9e-06, 1e-06, 33.930836], [-9e-06, 1e-06, 41.909132], [2.823443, 2.823501, 25.95254], [2.823443, 2.823501, 33.930836], [2.823443, 2.823501, 41.909132], [1.411715, 1.411755, 27.94713], [1.411715, 1.411755, 35.925426], [1.411715, 1.411755, 43.903722], [4.235215, 1.411745, 27.947099], [4.235215, 1.411745, 35.925395], [4.235215, 1.411745, 43.903691], [1.411719, 4.235255, 27.94713], [1.411719, 4.235255, 35.925426], [1.411719, 4.235255, 43.903722], [4.235219, 4.235245, 27.947099], [4.235219, 4.235245, 35.925395], [4.235219, 4.235245, 43.903691], [5.646943, 5.646999, 21.963392], [5.646943, 5.646999, 29.941688], [5.646943, 5.646999, 37.919984], [5.646943, 5.646999, 45.89828], [2.823491, 2.823499, 29.941688], [2.823491, 2.823499, 37.919984], [2.823491, 2.823499, 45.89828], [5.646967, -0.0, 23.957966], [5.646967, -0.0, 31.936262], [5.646967, -0.0, 39.914558], [2.823467, 2.8235, 23.957966], [2.823467, 2.8235, 31.936262], [2.823467, 2.8235, 39.914558], [2.8235, 2.8235, -0.0], [5.646967, -0.0, 27.947114], [5.646967, -0.0, 35.92541], [5.646967, -0.0, 43.903706], [2.823467, 2.8235, 27.947114], [2.823467, 2.8235, 35.92541], [2.823467, 2.8235, 43.903706], [2.823485, 5.646998, 25.95254], [2.823485, 5.646998, 33.930836], [2.823485, 5.646998, 41.909132], [5.646949, 2.823498, 25.95254], [5.646949, 2.823498, 33.930836], [5.646949, 2.823498, 41.909132], [2.823449, 2e-06, 21.963392], [2.823449, 2e-06, 29.941688], [2.823449, 2e-06, 37.919984], [2.823449, 2e-06, 45.89828], [-1.5e-05, 2.823502, 29.941688], [-1.5e-05, 2.823502, 37.919984], [-1.5e-05, 2.823502, 45.89828]]}, "structure_after_relaxing_A": {"symbols": ["O", "O", "O", "O", "O", "O", "O", "O", "O", "O", "O", "O", "O", "O", "O", "O", "O", "O", "O", "O", "O", "O", "O", "O", "O", "O", "O", "O", "O", "O", "O", "O", "O", "Ta", "Ta", "Ta", "Nb", "Nb", "Nb", "Nb", "Nb", "Ta", "Ta", "Ta", "K", "K", "K", "K", "K", "K", "K", "K", "K", "K", "K", "O", "O", "O", "O", "O", "O", "O", "O", "O", "O", "O", "O", "O", "O", "O", "O", "O", "O", "O", "O", "O", "O", "O", "O", "O", "O", "O", "O", "O", "O", "O", "O", "O", "O", "O", "O", "O", "O", "O", "Ta", "Ta", "Ta", "Ta", "Ta", "Ta", "Ta", "Ta", "Ta", "Ta", "Ta", "Ta", "Ta", "K", "K", "K", "K", "K", "K", "K", "K", "K", "K", "K", "K", "K"], "cell": [[5.647, 0.0, 0.0], [0.0, 5.647, 0.0], [-3.3e-05, 0.0, 47.892854]], "positions": [[1.411829, 1.411907, 47.893762], [1.41068, 1.410688, 7.986686], [1.410739, 1.410752, 15.973204], [4.236296, 1.410688, 7.98669], [4.236228, 1.410759, 15.973195], [1.411862, 4.235093, 0.000908], [1.41068, 4.236312, 7.986686], [1.410739, 4.236248, 15.973204], [4.236296, 4.236312, 7.98669], [4.236228, 4.236241, 15.973195], [5.646971, 0.0, 1.994519], [5.646984, 0.0, 9.981812], [5.646942, 0.0, 17.968118], [2.823495, 2.8235, 1.996315], [2.823486, 2.8235, 9.984908], [2.823434, 2.8235, 17.972498], [1.412698, 1.412725, 3.993891], [1.41279, 1.412812, 11.980034], [1.412691, 1.412781, 19.966125], [4.23418, 1.412786, 3.993895], [4.234174, 1.412812, 11.98003], [4.234112, 1.412793, 19.966115], [1.412698, 4.234275, 3.993891], [1.41279, 4.234188, 11.980034], [1.412691, 4.234219, 19.966125], [4.23418, 4.234214, 3.993895], [4.234174, 4.234188, 11.98003], [4.234112, 4.234207, 19.966115], [5.64692, 5.647, 5.991603], [5.64698, 5.647, 13.978252], [2.823415, 2.8235, 5.987425], [2.823477, 2.8235, 13.975155], [2.823399, 2.8235, 21.963066], [0.001095, 0.0, 0.000123], [5.646988, 0.0, 7.986688], [5.646979, 0.0, 15.973228], [2.823488, 2.8235, 7.986688], [2.82348, 2.8235, 15.97369], [5.646907, 0.0, 3.993316], [5.646982, 0.0, 11.980032], [5.646894, 0.0, 19.966259], [2.82341, 2.8235, 3.991854], [2.823482, 2.8235, 11.980032], [2.823399, 2.8235, 19.967624], [2.823618, 0.0, 1.999858], [2.823495, 0.0, 9.983368], [2.823456, 0.0, 17.969638], [5.6471, 2.8235, 1.999857], [5.646975, 2.8235, 9.983352], [5.646941, 2.8235, 17.969635], [2.823441, 5.647, 5.990266], [2.823469, 5.647, 13.976696], [-4.5e-05, 2.8235, 5.99027], [5.646989, 2.8235, 13.976712], [5.646915, 2.8235, 21.959883], [1.411689, 1.411766, 23.957512], [1.411717, 1.41175, 31.936247], [1.411738, 1.411751, 39.914616], [4.235165, 1.411759, 23.957524], [4.235217, 1.41175, 31.936277], [4.23523, 1.411754, 39.914638], [4.235304, 1.411657, 0.000904], [1.411689, 4.235234, 23.957512], [1.411717, 4.23525, 31.936247], [1.411738, 4.235249, 39.914616], [4.235165, 4.235241, 23.957524], [4.235217, 4.23525, 31.936277], [4.23523, 4.235246, 39.914638], [4.235304, 4.235343, 0.000904], [-4e-06, 0.0, 25.953501], [-9e-06, 0.0, 33.930836], [1.6e-05, 0.0, 41.909163], [2.823487, 2.8235, 25.952185], [2.823443, 2.8235, 33.930836], [2.823502, 2.8235, 41.909387], [1.411789, 1.411787, 27.94713], [1.411717, 1.41175, 35.925426], [1.411847, 1.411794, 43.904066], [4.235217, 1.411785, 27.947115], [4.235217, 1.41175, 35.925395], [4.235231, 1.411823, 43.904055], [1.411789, 4.235213, 27.94713], [1.411717, 4.23525, 35.925426], [1.411847, 4.235206, 43.904066], [4.235217, 4.235215, 27.947115], [4.235217, 4.23525, 35.925395], [4.235231, 4.235177, 43.904055], [5.646886, 5.647, 21.964802], [5.646957, 5.647, 29.941937], [5.646943, 5.647, 37.919984], [5.647021, 5.647, 45.897943], [2.823473, 2.8235, 29.941654], [2.823491, 2.8235, 37.919984], [2.823516, 2.8235, 45.899295], [5.646932, 0.0, 23.958944], [5.646967, 0.0, 31.936262], [5.64698, 0.0, 39.91458], [2.82343, 2.8235, 23.957559], [2.823467, 2.8235, 31.936262], [2.823481, 2.8235, 39.914667], [2.824596, 2.8235, 0.00091], [5.647003, 0.0, 27.947552], [5.646967, 0.0, 35.92541], [5.647026, 0.0, 43.903828], [2.823502, 2.8235, 27.947009], [2.823467, 2.8235, 35.92541], [2.823526, 2.8235, 43.904073], [2.823485, 5.647, 25.952238], [2.823485, 5.647, 33.930836], [2.82352, 5.647, 41.909369], [5.646972, 2.8235, 25.952238], [5.646949, 2.8235, 33.930836], [5.647005, 2.8235, 41.909369], [2.8234, 0.0, 21.959885], [2.823467, 0.0, 29.941672], [2.823449, 0.0, 37.919984], [2.823626, 0.0, 45.899043], [-2.3e-05, 2.8235, 29.941672], [-1.5e-05, 2.8235, 37.919984], [0.000137, 2.8235, 45.899043]]}}, "run_times": ["r²SCAN relaxation of a strained layer in the DFT code, 4 runs (20 atoms): 31 to 51 s each on 16 vCPUs (AMD EPYC, Intel Xeon).", "r²SCAN bands and permittivity of a strained layer in the DFT code, 2 runs (20 atoms): 55 to 95 s each on 16 vCPUs (AMD EPYC, Intel Xeon).", "r²SCAN, HSE06, dielectric-dependent hybrid and spin–orbit levels of a strained layer in the DFT code, 2 runs (20 atoms): 58 to 98 s each on 16 vCPUs (AMD EPYC, Intel Xeon).", "r²SCAN relaxation of the superlattice (120 atoms): 104 s on 16 vCPUs (AMD EPYC)."]}